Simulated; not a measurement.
{"formula": "Mg2Mn(PO4)2", "space_group": "P2_1/c", "property": "phonon spectrum", "method": {"name": "harmonic phonons by finite displacements in r²SCAN+U", "program": "The DFT code for the forces and phonopy 4.13 for the interpolation, with our own scripts for the force constants and sums", "known_error": "In our tests of r²SCAN on magnetic insulators, mostly with a U, the highest optical frequency at Γ, without any longitudinal shift, was typically 1% from the measured one and at worst 35% (17 crystals), and the entropy, which lacks the spins' part, up to 22% too low (4)."}, "notes": ["The force constants are from frozen waves at 12 distinct wavevectors, on a superlattice that is at least 15 Å across.", "The LO–TO splitting is from Born charges and ε∞ found by perturbation theory with PBEsol+U, on the crystal as relaxed in PBEsol+U, with a U of 3.9 eV on Mn, so the longitudinal modes and the highest frequency are less sure than the rest.", "The optical frequencies at Γ are without the shift of the longitudinal modes.", "The sums over the modes are given whether or not the crystal survives to each temperature, and leave out anharmonicity, thermal expansion and the spins' part.", "An instability between the calculated wavevectors could be missed, as could a weak one to a uniform strain.", "The Debye temperature is that of a Debye spectrum with the same mean frequency, and can lie far from the usual one, which rests on the sound waves.", "The dispersion's lines are in the reciprocal axes of the conventional cell, and run from Γ up to the wave that doubles the primitive cell. A point with * is interpolated, which is least sure for the lowest branches, and can make a real mode imaginary. At ζ = 0 the longitudinal modes have their shift for that direction.", "Wavevectors q are in the reciprocal axes of the conventional cell.", "The remaining notes are on the crystal's structure and ground state.", "In our tests on oxides of divalent Mn or Ni, the gap in r²SCAN with a U was mostly too narrow, by up to 1.8 eV.", "r²SCAN+U can choose the wrong magnetic order, or give one to a crystal that really has none."], "caution": "The crystal's structure or ground state is in some doubt; see the notes after the results.", "structure": {"cell": {"a": 5.095, "b": 8.413, "c": 8.977, "beta": 121.08}, "sites": [["Mg", "4e", 0.0126, 0.1406, 0.6071], ["Mn", "2a", 0, 0, 0], ["P", "4e", 0.3298, 0.6986, 0.2973], ["O", "4e", 0.1704, 0.6372, 0.7379], ["O", "4e", 0.1783, 0.5791, 0.1449], ["O", "4e", 0.2714, 0.6524, 0.4435], ["O", "4e", 0.3277, 0.2067, 0.1371]], "relaxed_in": "r²SCAN+U (U = 1.7 eV on Mn)", "starting_structure": "a calculated one from the Materials Project"}, "values": {"has_imaginary_modes": false, "highest_frequency_cm-1": 1183, "optical_frequencies_at_gamma_cm-1": [89, 111, 115, 126, 140, 141, 145, 161, 169, 170, 174, 178, 182, 184, 192, 214, 223, 224, 229, 234, 251, 254, 255, 261, 265, 277, 298, 298, 304, 334, 338, 353, 355, 355, 361, 378, 386, 414, 415, 448, 460, 460, 463, 489, 504, 504, 509, 563, 566, 570, 571, 602, 604, 607, 608, 632, 635, 646, 651, 966, 971, 976, 982, 1000, 1001, 1010, 1037, 1055, 1067, 1069, 1074, 1074, 1082, 1095, 1130], "highest_longitudinal_frequency_at_gamma_cm-1": 1180, "frequencies_at_zone_boundary_cm-1": {"q = (1/2, 0, 0)": [54, 70, 96, 121, 124, 142, 148, 155, 157, 165, 167, 169, 182, 183, 186, 190, 196, 200, 204, 209, 223, 227, 228, 241, 243, 263, 263, 265, 282, 287, 310, 317, 326, 330, 353, 361, 378, 382, 400, 407, 407, 416, 438, 459, 462, 469, 485, 492, 501, 504, 565, 570, 577, 583, 585, 600, 605, 607, 636, 637, 643, 657, 970, 972, 974, 976, 998, 1013, 1015, 1024, 1036, 1038, 1078, 1081, 1110, 1118, 1148, 1178], "q = (0, 1/2, 0)": [62, 62, 81, 81, 105, 105, 132, 132, 151, 151, 156, 156, 172, 172, 184, 184, 194, 194, 202, 202, 218, 218, 241, 241, 254, 254, 273, 273, 292, 292, 313, 313, 324, 324, 353, 353, 372, 372, 392, 392, 424, 424, 447, 447, 465, 465, 494, 494, 506, 506, 565, 565, 574, 574, 603, 603, 622, 622, 634, 634, 648, 648, 971, 971, 979, 979, 1005, 1005, 1043, 1043, 1070, 1070, 1071, 1071, 1100, 1100, 1109, 1109], "q = (0, 0, 1/2)": [63, 63, 84, 84, 109, 109, 135, 135, 144, 144, 155, 155, 168, 168, 173, 173, 192, 192, 201, 201, 221, 221, 246, 246, 260, 260, 275, 275, 287, 287, 316, 316, 346, 346, 354, 354, 365, 365, 379, 379, 424, 424, 447, 447, 469, 469, 493, 493, 504, 504, 564, 564, 569, 569, 600, 600, 623, 623, 642, 642, 645, 645, 968, 968, 981, 981, 1004, 1004, 1029, 1029, 1068, 1068, 1075, 1075, 1086, 1086, 1135, 1135], "q = (0, 1/2, 1/2)": [70, 70, 97, 97, 105, 105, 122, 122, 149, 149, 162, 162, 168, 168, 182, 182, 195, 195, 208, 208, 213, 213, 228, 228, 258, 258, 277, 277, 289, 289, 317, 317, 329, 329, 359, 359, 362, 362, 383, 383, 430, 430, 457, 457, 460, 460, 493, 493, 501, 501, 565, 565, 571, 571, 597, 597, 627, 627, 639, 639, 649, 649, 974, 974, 976, 976, 1017, 1017, 1022, 1022, 1066, 1066, 1075, 1075, 1100, 1100, 1119, 1119], "q = (1/2, 1/2, 0)": [87, 87, 105, 105, 124, 124, 140, 140, 151, 151, 164, 164, 175, 175, 186, 186, 207, 207, 209, 209, 230, 230, 253, 253, 253, 253, 269, 269, 284, 284, 320, 320, 331, 331, 343, 343, 382, 382, 394, 394, 402, 402, 448, 448, 468, 468, 490, 490, 514, 514, 569, 569, 581, 581, 590, 590, 604, 604, 635, 635, 651, 651, 971, 971, 975, 975, 1004, 1004, 1023, 1023, 1034, 1034, 1070, 1070, 1132, 1132, 1153, 1153], "q = (1/2, 0, 1/2)": [102, 102, 109, 109, 123, 123, 154, 154, 158, 158, 174, 174, 182, 182, 195, 195, 201, 201, 209, 209, 220, 220, 236, 236, 252, 252, 262, 262, 281, 281, 308, 308, 322, 322, 343, 343, 391, 391, 397, 397, 418, 418, 449, 449, 467, 467, 482, 482, 503, 503, 572, 572, 579, 579, 598, 598, 602, 602, 640, 640, 649, 649, 968, 968, 977, 977, 1006, 1006, 1026, 1026, 1031, 1031, 1081, 1081, 1111, 1111, 1168, 1168], "q = (1/2, 1/2, 1/2)": [105, 105, 115, 115, 128, 128, 131, 131, 159, 159, 175, 175, 175, 175, 199, 199, 204, 204, 207, 207, 209, 209, 245, 245, 260, 260, 274, 274, 278, 278, 313, 313, 319, 319, 346, 346, 388, 388, 396, 396, 398, 398, 455, 455, 456, 456, 502, 502, 502, 502, 576, 576, 578, 578, 595, 595, 600, 600, 643, 643, 646, 646, 968, 968, 977, 977, 1013, 1013, 1020, 1020, 1031, 1031, 1071, 1071, 1132, 1132, 1154, 1154]}, "dispersion_cm-1": {"(ζ, 0, 0)": {"ζ = 0": [0, 0, 0, 89, 111, 117, 126, 140, 143, 145, 161, 169, 170, 174, 178, 184, 192, 195, 214, 224, 226, 229, 234, 251, 254, 261, 265, 270, 277, 298, 298, 304, 337, 338, 353, 355, 357, 361, 378, 414, 415, 439, 448, 460, 463, 466, 489, 504, 504, 511, 566, 569, 570, 571, 602, 604, 607, 608, 632, 638, 646, 651, 966, 971, 979, 982, 1000, 1001, 1010, 1039, 1055, 1067, 1069, 1074, 1082, 1095, 1130, 1177], "ζ = 1/4*": [43, 68, 111, 112, 118, 128, 141, 151, 152, 161, 164, 164, 166, 176, 186, 194, 198, 201, 201, 208, 210, 224, 233, 238, 247, 251, 258, 262, 274, 288, 310, 315, 331, 336, 346, 351, 376, 386, 399, 409, 419, 423, 446, 458, 460, 463, 486, 494, 504, 505, 566, 569, 572, 576, 595, 600, 609, 610, 635, 638, 643, 656, 966, 972, 978, 979, 1000, 1006, 1013, 1029, 1043, 1055, 1078, 1090, 1093, 1100, 1139, 1179], "ζ = 1/2": [54, 70, 96, 121, 124, 142, 148, 155, 157, 165, 167, 169, 182, 183, 186, 190, 196, 200, 204, 209, 223, 227, 228, 241, 243, 263, 263, 265, 282, 287, 310, 317, 326, 330, 353, 361, 378, 382, 400, 407, 407, 416, 438, 459, 462, 469, 485, 492, 501, 504, 565, 570, 577, 583, 585, 600, 605, 607, 636, 637, 643, 657, 970, 972, 974, 976, 998, 1013, 1015, 1024, 1036, 1038, 1078, 1081, 1110, 1118, 1148, 1178]}, "(0, ζ, 0)": {"ζ = 0": [0, 0, 0, 89, 111, 115, 126, 140, 141, 145, 168, 169, 170, 174, 178, 182, 184, 192, 214, 223, 226, 229, 234, 251, 255, 257, 261, 265, 292, 298, 304, 306, 334, 338, 353, 355, 356, 361, 386, 414, 415, 415, 448, 460, 460, 464, 489, 504, 505, 509, 563, 566, 570, 580, 602, 607, 607, 627, 632, 635, 646, 651, 969, 971, 976, 982, 1001, 1010, 1037, 1055, 1067, 1069, 1074, 1074, 1080, 1095, 1099, 1130], "ζ = 1/4*": [34, 42, 61, 87, 108, 118, 122, 123, 145, 152, 163, 169, 171, 176, 177, 183, 194, 195, 205, 207, 220, 227, 236, 250, 254, 256, 261, 272, 289, 298, 306, 313, 324, 337, 349, 355, 365, 369, 384, 406, 420, 420, 446, 455, 462, 465, 490, 501, 504, 508, 564, 566, 571, 578, 603, 603, 615, 626, 633, 634, 647, 650, 969, 974, 974, 982, 1002, 1009, 1039, 1049, 1068, 1070, 1072, 1073, 1091, 1097, 1100, 1124], "ζ = 1/2": [62, 62, 81, 81, 105, 105, 132, 132, 151, 151, 156, 156, 172, 172, 184, 184, 194, 194, 202, 202, 218, 218, 241, 241, 254, 254, 273, 273, 292, 292, 313, 313, 324, 324, 353, 353, 372, 372, 392, 392, 424, 424, 447, 447, 465, 465, 494, 494, 506, 506, 565, 565, 574, 574, 603, 603, 622, 622, 634, 634, 648, 648, 971, 971, 979, 979, 1005, 1005, 1043, 1043, 1070, 1070, 1071, 1071, 1100, 1100, 1109, 1109]}, "(0, 0, ζ)": {"ζ = 0": [0, 0, 0, 89, 111, 117, 126, 140, 141, 145, 161, 169, 170, 174, 180, 184, 185, 192, 214, 224, 224, 229, 234, 251, 254, 261, 265, 277, 284, 298, 299, 304, 338, 340, 353, 355, 361, 378, 386, 386, 414, 415, 448, 460, 463, 464, 489, 504, 504, 509, 564, 566, 570, 571, 602, 604, 607, 632, 634, 637, 646, 651, 966, 971, 981, 982, 1000, 1001, 1019, 1055, 1067, 1069, 1069, 1074, 1082, 1095, 1130, 1130], "ζ = 1/4*": [35, 45, 63, 83, 108, 111, 130, 139, 140, 153, 160, 160, 168, 173, 175, 184, 188, 188, 207, 215, 218, 228, 231, 252, 260, 263, 267, 281, 284, 289, 304, 315, 342, 343, 352, 358, 360, 376, 378, 384, 419, 420, 447, 453, 464, 469, 490, 499, 505, 506, 563, 568, 568, 570, 601, 602, 614, 629, 638, 639, 645, 649, 967, 970, 981, 982, 1002, 1003, 1020, 1046, 1067, 1069, 1070, 1078, 1080, 1093, 1132, 1133], "ζ = 1/2": [63, 63, 84, 84, 109, 109, 135, 135, 144, 144, 155, 155, 168, 168, 173, 173, 192, 192, 201, 201, 221, 221, 246, 246, 260, 260, 275, 275, 287, 287, 316, 316, 346, 346, 354, 354, 365, 365, 379, 379, 424, 424, 447, 447, 469, 469, 493, 493, 504, 504, 564, 564, 569, 569, 600, 600, 623, 623, 642, 642, 645, 645, 968, 968, 981, 981, 1004, 1004, 1029, 1029, 1068, 1068, 1075, 1075, 1086, 1086, 1135, 1135]}}, "density_of_states": {"bin_width_cm-1": 100, "percent_of_modes": [3, 19, 16, 12, 11, 9, 8, 0, 0, 5, 11, 4]}, "mean_frequency_cm-1": 484, "mean_frequency_by_element_cm-1": {"Mg": 339, "Mn": 188, "P": 651, "O": 515}, "debye_temperature_of_the_mean_frequency_K": 928, "widest_gap_cm-1": 309, "branch_groups": [{"branches": 50, "range_cm-1": [0, 515], "kinetic_energy_percent": {"O": 57, "Mg": 22, "Mn": 12}}, {"branches": 12, "range_cm-1": [563, 657], "kinetic_energy_percent": {"O": 72, "P": 22}}, {"branches": 4, "range_cm-1": [966, 982], "kinetic_energy_percent": {"O": 91}}, {"branches": 12, "range_cm-1": [998, 1183], "kinetic_energy_percent": {"O": 61, "P": 38}}], "zero_point_energy_meV_per_atom": 90.0, "vibrational_free_energy_meV_per_atom": {"50 K": 90, "100 K": 89, "200 K": 82, "298 K": 69, "600 K": -3, "1000 K": -150}, "vibrational_entropy_J_per_K_mol_atoms": {"50 K": 0.8, "100 K": 3.5, "200 K": 10.0, "298 K": 15.8, "600 K": 29.2, "1000 K": 40.9}, "isochoric_heat_capacity_J_per_K_mol_atoms": {"50 K": 2.0, "100 K": 6.3, "200 K": 12.6, "298 K": 16.4, "600 K": 21.7, "1000 K": 23.6}, "isochoric_specific_heat_at_298_K_J_per_g_K": 0.727, "mean_on_site_force_constant_N_per_m": {"Mg": 192, "Mn": 140, "P": 1039, "O": 350}, "rms_displacement_along_one_axis_at_298_K_Å": {"Mg": 0.085, "Mn": 0.085, "P": 0.072, "O": 0.093}, "rms_displacement_along_one_axis_at_0_K_Å": {"Mg": 0.051, "Mn": 0.045, "P": 0.04, "O": 0.058}, "rms_displacement_by_axis_at_298_K_Å": {"Mg": {"a": 0.083, "b": 0.077, "c": 0.085}, "Mn": {"a": 0.091, "b": 0.076, "c": 0.082}, "P": {"a": 0.069, "b": 0.07, "c": 0.074}, "O": {"a": 0.093, "b": 0.088, "c": 0.093}}}, "ground_state": {"method": "r²SCAN+U", "program": "dft", "energy_above_hull_meV_per_atom": 4, "magnetic_order": "antiferromagnetic"}, "notes_on_the_results": {"notes": ["The zone's boundary is listed only where a wave doubles the cell. The softest mode there has 49% of its kinetic energy on O, 20% on Mg, 20% on P and 11% on Mn, and moves the atoms mostly along c. O moves furthest.", "The forces are those of its calculated antiferromagnetic order at 0 K.", "The remaining notes are on the crystal's structure and ground state.", "In rougher runs, whose k-points may differ, another magnetic order lies only 1.5 meV per Mn above the one that is given, and has a gap in r²SCAN+U that is about 0.3 eV narrower."]}, "run_times": {"this_property": ["r²SCAN+U single point, 186 runs (spin-polarised): from 13 s (26 atoms, 32 k-points) to 84 s (52 atoms, 16 k-points) on 16 vCPUs (AMD EPYC), summing to 1.8 h.", "r²SCAN+U single point, 80 runs (104 atoms, spin-polarised): from 43 s (2×2×2 k-mesh) to 4.4 min (8 k-points) on 16 vCPUs, summing to 91 min.", "PBEsol+U single point, 2 runs (26 atoms, spin-polarised): 8 s (36 k-points) and 25 s (144 k-points) on 16 vCPUs (AMD EPYC).", "PBEsol+U relaxation (26 atoms, 36 k-points, spin-polarised, 5 steps): 21 s on 16 vCPUs (AMD EPYC).", "PBEsol+U single point with band energies, 2 runs (26 atoms, 144 k-points, spin-polarised): 26 s (bands at 42 k-points) and 47 s (bands at 130 k-points) on 16 vCPUs (AMD EPYC).", "PBEsol+U DFPT permittivity and Born charges with their ground state (26 atoms, 36 k-points, spin-polarised): 5.0 min on 16 vCPUs (AMD EPYC).", "phonopy, phonon spectrum and thermal properties from given force constants (26 atoms): 8 s on 4 vCPUs (AMD EPYC).", "phonopy, phonon density of states from given force constants (26 atoms): 4 s on 4 vCPUs (AMD EPYC).", "phonopy, phonon dispersion from given force constants (26 atoms): 2 s on 4 vCPUs (AMD EPYC).", "Together these used 56 vCPU-hours."]}}